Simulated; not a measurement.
{"material": "amorphous Mo₅₂W₃₃B₁₅", "nominal_atomic_percent": {"B": 15.0, "Mo": 52.0, "W": 33.0}, "how_its_cells_were_made": "The learned potential PET-MAD-S 1.6 cooled 6 melts of about 100 atoms (starting temperature 4500 K) at 120 K/ps, with its pressure corrected to DFT's, to 45% of their starting temperature, and then to 300 K in a few ps. VASP, in r²SCAN at one k-point, without spin, then relaxed each glass's atoms and volume at 0 K. So fast a quench leaves more disorder than a real glass has, and the composition may really crystallise or unmix.", "cell": "Number 3 of 5. One cell's values scatter about the glass's.", "atoms_in_the_cell": {"B": 16, "Mo": 54, "W": 34}, "structure": {"method": "A learned potential's quench, relaxed in r²SCAN by VASP.", "cubic_cell_side_angstrom": 11.505, "positions_angstrom": {"B": [[1.36, 1.72, 1.74], [10.85, 8.37, 2.12], [3.64, 6.8, 5.33], [6.09, 11.25, 10.22], [0.14, 4.2, 3.68], [0.46, 10.72, 4.44], [8.36, 7.08, 5.13], [5.86, 8.77, 7.87], [5.4, 3.19, 9.78], [9.71, 4.24, 8.22], [10.19, 1.54, 5.69], [8.9, 8.76, 4.48], [6.74, 9.43, 1.4], [5.58, 9.89, 2.66], [0.25, 9.82, 6.01], [2.43, 10.87, 9.75]], "Mo": [[4.25, 2.98, 7.73], [4.42, 4.46, 5.43], [9.35, 5.12, 0.72], [3.32, 4.47, 9.87], [5.45, 10.54, 6.49], [0.84, 0.82, 9.33], [2.89, 5.45, 7.24], [11.08, 0.99, 0.3], [3.06, 8.93, 10.84], [3.19, 0.44, 7.59], [2.61, 5.78, 1.04], [5.75, 5.04, 8.39], [6.73, 5.57, 1.88], [1.88, 2.83, 11.35], [2.1, 6.86, 9.53], [4.6, 3.83, 0.7], [5.34, 3.07, 3.45], [1.35, 7.54, 6.27], [2.54, 10.22, 5.32], [9.32, 0.68, 9.67], [9.45, 4.05, 3.04], [7.25, 3.04, 1.89], [4.7, 8.77, 4.43], [1.68, 3.03, 8.28], [7.35, 10.37, 8.6], [10.84, 3.42, 10.04], [4.94, 10.83, 0.57], [6.78, 3.61, 6.44], [11.46, 5.36, 7.56], [2.02, 11.43, 0.4], [11.42, 3.48, 1.42], [11.23, 1.85, 3.71], [3.68, 8.49, 6.91], [6.36, 1.73, 11.16], [0.22, 6.07, 2.33], [10.2, 8.13, 6.6], [7.19, 10.6, 4.37], [9.24, 6.92, 2.88], [8.12, 0.7, 6.78], [3.82, 1.59, 1.64], [9.84, 10.85, 4.98], [8.89, 2.45, 0.1], [7.4, 5.12, 4.36], [10.36, 7.73, 0.19], [4.58, 0.05, 3.84], [8.4, 5.8, 7.09], [7.71, 8.92, 6.43], [4.46, 7.28, 8.86], [1.44, 9.67, 8.05], [7.97, 3.11, 8.86], [4.51, 5.93, 3.22], [9.07, 8.96, 9.78], [0.45, 5.54, 10.91], [7.11, 4.64, 10.79]], "W": [[11.25, 7.75, 8.94], [6.04, 8.93, 10.58], [2.33, 3.51, 2.9], [5.03, 6.27, 11.13], [9.34, 0.88, 2.34], [10.32, 10.58, 7.8], [6.9, 7.93, 3.5], [9.37, 3.6, 6.01], [10.49, 5.92, 5.02], [4.84, 8.01, 1.54], [6.73, 0.41, 2.14], [0.73, 0.55, 6.31], [11.48, 10.1, 10.55], [8.02, 10.79, 0.04], [2.87, 2.17, 5.32], [8.94, 9.61, 2.36], [11.48, 10.58, 2.24], [4.45, 10.25, 9.03], [1.97, 0.52, 3.46], [3.14, 9.91, 2.35], [8.0, 1.94, 4.39], [7.2, 7.22, 8.91], [7.77, 7.59, 0.43], [10.53, 2.09, 7.84], [0.01, 8.49, 4.14], [5.92, 6.74, 6.09], [6.04, 1.17, 8.42], [1.33, 8.38, 1.09], [3.73, 1.46, 10.13], [9.33, 5.89, 9.73], [1.78, 5.44, 4.71], [5.53, 1.5, 5.68], [2.45, 7.59, 3.47], [0.54, 3.32, 5.81]]}}, "density": {"method": "The volume that VASP's r²SCAN gave after the learned potential's quench.", "known_error": "Against 31 measured amorphous metals it was 3% high on average, and its root-mean-square error in a change was 9%.", "g_per_cm3": 12.7}, "resistivity": {"method": "Calculated by the Kubo–Greenwood formula, in r²SCAN without spin, by our plane-wave PAW DFT code, at 500 eV on a shifted 3×3×3 mesh. The formula's delta function is broadened to a half-width of 0.1 eV at 1/e of its height. The conductivity is averaged over the axes. The structure is VASP's relaxed one, with no thermal motion, so the temperature enters only by the Fermi function. Spin–orbit coupling, localisation beyond the cell, and a real sample's impurities, voids and surfaces are left out.", "known_error": "It narrowly missed our bar on 93 measured amorphous metals with under 40% of Mn, Fe and Co. It was about 10% low on average, and the root-mean-square error of the logarithm was 26% (32% among films), against 53% for one constant. By a split made afterwards, the 71 that are based on transition metals give 21% against 28%, with 83% of clearly different pairs in the right order, where our bar is 85%. All ten that measure over 300 µΩ cm came out at 0.4 to 0.7 of that. Only one of the 93 held nitrogen, and none was a boride or phosphide of an early transition metal.", "cautions": ["Some of these results are doubtful; see the notes after them."], "at_300_k_microohm_cm": 134.0, "at_other_broadenings_microohm_cm": {"0.05 eV": 140.0, "0.2 eV": 130.0, "0.4 eV": 127.0}, "notes_on_the_results": {"cautions": ["In this cell, the program found no broadening at which the conductivity is level at 300 K.", "Among the checked alloys that were calculated at 100 to 200 µΩ cm, one constant did as well as this method (22%), so a small difference from another such alloy may not be real."]}}, "density_of_states": {"method": "Our sums over the same levels, in r²SCAN without spin, by our plane-wave PAW DFT code, each broadened by exp(−x²/s²) with s = 0.15 eV, and counting both spins.", "known_error": "It wasn't checked against measurements. A measured Sommerfeld coefficient is larger than the bare one, by the electrons' coupling to vibrations and spins.", "at_the_fermi_level_per_ev_and_atom": 0.63}, "run_times": ["r²SCAN ground state and Kubo–Greenwood sums in our DFT code (104 atoms): 241 s on 16 vCPUs (AMD EPYC)."]}